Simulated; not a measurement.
{"formula": "BaSr3S4", "space_group": "P4/mmm", "property": "surface energy and band edges", "of": {"face": "(1 1 1)", "terminations": ["BaS, with SrS at 0.76 Å beneath it as cut", "SrS, with SrS at 0.73 Å and SrS at 1.45 Å beneath it as cut"]}, "method": {"name": "r²SCAN+rVV10 on a slab, with HSE06 for the band edges that are marked so", "program": "dft", "known_error": "In our tests on ten faces, ionisation energies were on average 0.4 eV off in HSE06 and 0.8 in r²SCAN, and up to 1.1 and 1.7 too low (MgO), and seven faces' affinities 0.3 and 0.4 eV off on average, and up to 0.9 and 1.2; the surface energy is untested."}, "notes": ["The band edges are the crystal's own, and leave out the face's states in the gap, which either side may hold.", "The cut breaks 9.1 Sr–S (3.06 to 3.11 Å) and 3.9 Ba–S (3.06 to 3.14 Å) bonds per nm², for the two new faces together.", "The slab's two sides differ, so its energy and stress are their means, and any pair of numbers is in the order of the terminations.", "The slab is bare and stoichiometric. A learned potential (PET-OMat) chose its cut and starting positions, from which r²SCAN+rVV10 relaxed it, with its middle held. A reconstruction may have been missed.", "The remaining notes are on the crystal's structure and ground state.", "The gap in r²SCAN+rVV10 is typically 20 to 30% too narrow, by our tests."], "caution": "The crystal's structure or ground state is in some doubt; see the notes after the results.", "structure": {"cell": {"a": 4.333, "c": 12.228}, "sites": [["Ba", "1a", 0, 0, 0], ["Sr", "1b", 0, 0, 0.5], ["Sr", "2h", 0.5, 0.5, 0.2544], ["S", "1c", 0.5, 0.5, 0], ["S", "1d", 0.5, 0.5, 0.5], ["S", "2g", 0, 0, 0.2568]], "relaxed_in": "r²SCAN+rVV10", "starting_structure": "a calculated one from the Open Quantum Materials Database", "slab": {"atoms": 48, "thickness_A": 17.8, "surface_cell": {"a": 6.13, "b": 12.97, "gamma": 76.3}}}, "values": {"mean_surface_energy_J_per_m2": 0.64, "ionisation_energy_eV": [4.65, 4.81], "electron_affinity_eV": [1.99, 2.15], "ionisation_energy_hse06_eV": [5.0, 5.16], "electron_affinity_hse06_eV": [1.73, 1.89], "filled_surface_states_above_valence_top_eV": 0.39, "mean_tensile_surface_stress_averaged_over_directions_N_per_m": 0.5, "outer_atoms_move_out_from_slab_middle_A": [{"Ba": 0.18, "S": 0.13}, {"S": -0.09, "Sr": -0.2}]}, "ground_state": {"method": "r²SCAN+rVV10", "program": "dft", "energy_above_hull_meV_per_atom": 23, "magnetic_order": "none"}, "notes_on_the_results": {"notes": ["Another cut of this face gives 0.64 J/m².", "The remaining notes are on the crystal's structure and ground state.", "Another structure of this formula, one from Alexandria in space group Cmmm, lies 7 meV per atom below the crystal."]}, "run_times": {"this_property": ["The learned potential PET-OMat, first guess at the structure, which DFT may not use (8 atoms): 9 s on 4 vCPUs (Intel Xeon).", "The learned potential PET-OMat, screening and relaxations of candidate slabs, 3 runs (at most 128 atoms): from 38 s (1 face) to 2.3 min (14 faces) on 16 vCPUs (AMD EPYC), summing to 3.6 min.", "r²SCAN+rVV10 single point, 10 runs: from 9 s (8 atoms, 50 k-points) to 27 s (32 atoms, 2 k-points, cell with vacuum) on 4 vCPUs, summing to 2.5 min.", "r²SCAN+rVV10 single point, 8 runs (cell with vacuum): from 12 s (32 atoms, 8 k-points) to 50 s (96 atoms, 4 k-points) on 16 vCPUs (AMD EPYC), summing to 3.5 min.", "r²SCAN+rVV10 relaxation in a fixed cell (8 atoms, 16 k-points, cell with vacuum, 4 steps): 18 s on 4 vCPUs (Intel Xeon).", "r²SCAN+rVV10 relaxation in a fixed cell, 7 runs (cell with vacuum): from 14 s (16 atoms, 16 k-points, 5 steps) to 1.8 min (64 atoms, 3 k-points, 4 steps) on 16 vCPUs, summing to 4.8 min.", "r²SCAN+rVV10 single point with band energies, 4 runs (cell with vacuum): from 32 s (16 atoms, 25 k-points, bands at 23 k-points) to 2.0 min (96 atoms, 4 k-points, bands at 10 k-points) on 16 vCPUs, summing to 5.0 min.", "r²SCAN+rVV10 single point with band energies (8 atoms, 36 k-points, bands at 1 k-point): 9 s on 4 vCPUs (Intel Xeon).", "HSE06 single point with band energies (8 atoms, 36 k-points, bands at 1 k-point): 9 s on 16 vCPUs (AMD EPYC).", "HSE06 single point, 4 runs (cell with vacuum): from 8 s (8 atoms, 9 k-points) to 3.0 min (64 atoms, 2 k-points) on 16 vCPUs, summing to 4.0 min.", "Together these used 5.8 vCPU-hours.", "These runs were for 4 cuts of its faces together."]}}